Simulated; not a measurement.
{"formula": "ScTaRh2Bi2", "space_group": "Pmn2_1", "property": "Bader charges", "method": {"name": "r²SCAN, with Bader's analysis of the density", "program": "our DFT code", "known_error": "In our tests on over 100 crystals, our DFT code's and VASP's mean charges of an element differed by 0.01 e in the median, and by about 0.3 e at most, in perchlorates, where our DFT code's match a calculation with all the electrons."}, "notes": ["Sites are numbered by element in the order of the structure's list, and are given only where an element's atoms differ by 0.05 e or more.", "A Bader charge is not an oxidation state: in a salt it's usually smaller, and in an alloy it also counts how the atoms share the space.", "Our own script averages the atoms' charges, and gives any maximum of the density on a bond between two like atoms of a non-metal or metalloid to those atoms.", "The values leave out spin–orbit coupling.", "The remaining notes are on the crystal's structure and ground state.", "With spin–orbit coupling a gap in r²SCAN is usually too narrow, so it needn't be nearer the real one than the gap without."], "caution": "The crystal's structure or ground state is in some doubt; see the notes after the results.", "values": {"mean_charges_e": {"Sc": 1.56, "Ta": 1.38, "Rh": -1.25, "Bi": -0.22}, "charges_of_unlike_sites_e": {"Rh1": -1.22, "Rh2": -1.29, "Bi1": -0.3, "Bi2": -0.13}, "mean_basin_volumes_Å3": {"Sc": 11.9, "Ta": 16.6, "Rh": 22.2, "Bi": 27.1}}, "structure": {"cell": {"a": 4.478, "b": 8.965, "c": 6.335}, "sites": [["Sc", "2a", 0, 0.1235, 0], ["Ta", "2a", 0, 0.6227, 0.0236], ["Rh", "2a", 0, 0.3892, 0.2827], ["Rh", "2a", 0, 0.8582, 0.2442], ["Bi", "2a", 0, 0.1204, 0.4971], ["Bi", "2a", 0, 0.6322, 0.5308]], "relaxed_in": "r²SCAN", "starting_structure": "a calculated one from the Open Quantum Materials Database"}, "ground_state": {"method": "r²SCAN", "program": "our DFT code", "energy_above_hull_meV_per_atom": 3, "magnetic_order": "none"}, "notes_on_the_results": {"notes": ["The remaining notes are on the crystal's structure and ground state.", "Spin–orbit coupling narrows the gap in r²SCAN little, if at all. In our tests on such compounds of Pb, Bi or Po, that gap was typically 20 to 30% narrower than HSE06's, which may itself be too wide."]}, "run_times": {"this_property": ["Our DFT code, r²SCAN single point with Bader charges (12 atoms, 144 k-points): 53 s on 4 vCPUs (AMD EPYC)."]}}